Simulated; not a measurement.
{"formula": "MgCoSi2O6", "space_group": "C2/c", "property": "relaxed structure and formation energy", "method": {"name": "r²SCAN+U (U = 2.3 eV on Co)", "program": "dft", "known_error": "On oxides and halides with a U in our tests, it missed measured formation enthalpies by 0.03 eV per atom and volumes by 1% on average. Its competing phases and elements may have used any of our builds. Put on one zero, their energies agreed within 0.13 meV per atom in nine of ten, but about one magnetic run in fifty ended in another state."}, "notes": ["A learned potential took the relaxation's first steps, and DFT finished it. No distortion of lower symmetry was looked for, except any that an order of spins or orbitals brings, so the crystal may be unstable against one.", "The hull is built from a list of measured and predicted phases of these elements, in the same method. Most of those were relaxed by a learned potential and then loosely by DFT, which in a few left the potential's cell as it was.", "The energies of the metals with a U, and of O₂, F₂ and Cl₂, each have a shift that is fitted to measured formation enthalpies.", "A label such as O1 counts that element's sites, in the structure's order.", "The formation energy is relative to hcp Mg, Co's fitted energy, diamond Si and O₂'s fitted energy.", "Its gap is called direct or indirect in the zone of the magnetic cell, which is twice as large as the crystal's primitive cell and folds its bands.", "In our tests on oxides, the gap in r²SCAN with a U missed measured ones by 0.5 eV on average, and was about as often too wide as too narrow.", "r²SCAN+U can choose the wrong magnetic order, or give one to a crystal that really has none."], "caution": "Some of these results are doubtful; see the notes after them.", "values": {"formation_energy_eV_per_atom": -2.753, "energy_above_hull_meV_per_atom": 25, "band_gap_eV": 3.64, "gap_is_direct": true, "least_direct_gap_eV": 3.64, "density_g_per_cm3": 3.58, "volume_Å3_per_atom": 10.93, "magnetic_order": "antiferromagnetic", "kind_of_order_is_decided_in_this_method": true, "net_moment_μB_per_formula_unit": 0.0, "dimensions_of_bonding": 3, "is_polar": false, "nearest_neighbours_Å": {"Si–O": 1.59, "Mg–O": 2.03, "Co–O": 2.04}, "neighbours": {"Mg": "6 O (4 at 2.03 and 2 at 2.36 Å)", "Co": "6 O (2 at 2.04, 2 at 2.09 and 2 at 2.21 Å) [CoO₆ octahedron, angles 81 to 97°]", "Si": "4 O at 1.59 to 1.66 Å [SiO₄ tetrahedron, angles 100 to 118°]", "O1": "1 Si at 1.62 Å, 1 Mg at 2.03 Å and 2 Co at 2.09 and 2.21 Å", "O2": "1 Si at 1.59 Å, 1 Mg at 2.03 Å and 1 Co at 2.04 Å", "O3": "2 Si at 1.65 and 1.66 Å (139° apart) and 1 Mg at 2.36 Å"}, "shortest_distances_of_other_pairs_Å": {"Mg–Si": 2.85, "Mg–Co": 3.03, "Si–Si": 3.1, "Co–Co": 3.16, "Co–Si": 3.27}, "lowest_mixture_of_other_formulas": [{"formula": "MgSiO3", "space_group": "P2_1/c", "share_of_atoms": 0.5, "formation_energy_eV_per_atom": -3.158, "structure_is_from": "the Materials Project"}, {"formula": "Co2SiO4", "space_group": "Pnma", "share_of_atoms": 0.35, "formation_energy_eV_per_atom": -2.073}, {"formula": "SiO2", "space_group": "P3_221", "share_of_atoms": 0.15, "formation_energy_eV_per_atom": -3.12, "structure_is_from": "the Materials Project"}], "energy_above_that_mixture_meV_per_atom": 20}, "structure": {"cell": {"a": 10.072, "b": 8.788, "c": 5.342, "beta": 112.36}, "sites": [["Mg", "4e", 0, 0.2407, 0.25], ["Co", "4e", 0, 0.5964, 0.25], ["Si", "8f", 0.2068, 0.0896, 0.7038], ["O", "8f", 0.1197, 0.405, 0.1674], ["O", "8f", 0.1215, 0.2466, 0.6524], ["O", "8f", 0.1514, 0.026, 0.3869]], "relaxed_in": "r²SCAN+U (U = 2.3 eV on Co)", "before_relaxation": {"source": "a calculated one from the Alexandria database", "space_group": "C2/c", "cell": {"a": 10.253, "b": 8.9, "c": 5.39, "beta": 113.04}, "sites": [["Mg", "4e", 0, 0.2441, 0.25], ["Co", "4e", 0, 0.5999, 0.25], ["Si", "8f", 0.2069, 0.089, 0.7044], ["O", "8f", 0.1197, 0.4057, 0.1629], ["O", "8f", 0.1216, 0.2454, 0.6516], ["O", "8f", 0.1521, 0.0266, 0.386]]}}, "notes_on_the_results": {"notes": ["Through its 6 O, Mg shares edges with 3 Co and 2 Si, and corners with 4 Si. Through its 6 O, Co shares edges with 3 Mg and 2 Co, and corners with 6 Si. Through its 4 O, Si shares an edge with 1 Mg, and corners with 2 Mg, 3 Co and 2 Si (Si–O–Si 139°).", "The crystal lies 25 meV per atom above another structure of this formula, one from the Materials Project in space group Pbca. That structure has a formation energy of −2.777 eV per atom and 10.5 Å³ per atom, and is listed with 80 atoms in its primitive cell. On its own mesh of k-points, that structure's gap is 3.8 eV in r²SCAN+U (a full calculation may find another magnetic order, and a gap that differs by about 1 eV).", "Occupations of the d shells' natural orbitals, out of 1 for each spin, with U = 2.3 eV on Co: Co, majority 1.00 × 5 and minority 1.00 × 2, 0.11, 0.10, 0.03.", "The electrons with a U may settle in several states, and this is the lowest that a search found in this cell."]}, "run_times": {"relaxation_and_ground_state": ["The learned potential PET-OMat, first guess at the structure, which DFT may not use (20 atoms): 9 s on 4 vCPUs (Intel Xeon).", "r²SCAN+U single point, 8 runs (20 atoms): from 6 s (32 k-points, light settings) to 21 s (45 k-points, spin-polarised) on 4 vCPUs (AMD EPYC), summing to 1.8 min.", "r²SCAN+U single point, 13 runs (spin-polarised): from 7 s (40 atoms, 16 k-points, light settings) to 28 s (40 atoms, 112 k-points) on 16 vCPUs (AMD EPYC), summing to 2.7 min.", "r²SCAN+U search for the lowest filling of the orbitals, 2 runs (spin-polarised, light settings): 22 s (40 atoms, 6 k-points) and 64 s (20 atoms, 12 k-points) on 4 vCPUs (AMD EPYC).", "r²SCAN+U relaxation (20 atoms, 45 k-points, spin-polarised, 6 steps): 18 s on 16 vCPUs (AMD EPYC).", "r²SCAN+U single point with band energies, 2 runs (40 atoms, 112 k-points, spin-polarised): 31 s (bands at 16 k-points) and 46 s (bands at 46 k-points) on 16 vCPUs (AMD EPYC).", "Together these used 82 vCPU-minutes."]}}